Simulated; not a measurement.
{"formula": "Au6ZnAl2", "space_group": "Fmmm", "property": "plasma frequency and Fermi velocity", "method": {"name": "r²SCAN", "program": "The DFT code and BoltzTraP2 26.3.1", "known_error": "In our tests on 28 metals, its plasma frequencies missed the measured ones by 13% in the median and were mostly too high, most of all in the magnets Fe and FeSn, at 1.7 and 2.6 times the measured."}, "notes": ["BoltzTraP2 interpolated the bands from 13262 irreducible k-points. The sums over the Fermi surface are at 300 K, without spin–orbit coupling. The plasma frequency is Drude's, unscreened. All electrons are taken to have one mean free path λ, which isn't calculated. Correlations that make electrons heavier are left out."], "caution": "The crystal's structure or ground state is in some doubt; see the notes after the results.", "values": {"plasma_frequency_eV": 8.03, "rms_fermi_velocity_1e5_m_per_s": 12.8, "resistivity_times_mean_free_path_1e-16_ohm_m2": 9.98, "lowest_plasma_frequency_eV": 8.01, "highest_plasma_frequency_eV": 8.08, "resistivity_times_mean_free_path_along_best_axis_1e-16_ohm_m2": 9.81, "resistivity_times_mean_free_path_along_worst_axis_1e-16_ohm_m2": 10.3}, "structure": {"cell": {"a": 4.239, "b": 10.958, "c": 12.729}, "sites": [["Au", "8h", 0, 0.3452, 0], ["Au", "16m", 0, 0.1498, 0.1687], ["Zn", "4a", 0, 0, 0], ["Al", "8i", 0, 0, 0.3368]], "relaxed_in": "r²SCAN", "starting_structure": "a calculated one from the Alexandria database"}, "ground_state": {"method": "r²SCAN", "program": "dft", "energy_above_hull_meV_per_atom": 27, "magnetic_order": "none"}, "notes_on_the_results": {"notes": ["The plasma frequency is 8.08 eV along c, 8.02 along b and 8.01 along a, with a root mean square of 8.03. On their own k-mesh, these sums have 0.25 states per eV and atom at the Fermi level.", "The resistivity times λ is 9.81 × 10⁻¹⁶ Ω m² along c, 9.86 along a and 10.3 along b, with a harmonic mean of 9.98.", "The remaining notes are on the crystal's structure and ground state.", "The crystal's relaxation began in space group P-1 with 9 atoms in the primitive cell, and ended within 0.03 Å of the higher symmetry of space group Fmmm.", "Started from a learned potential's guess instead, DFT relaxes the crystal into another form, with space group P-1 and 16.48 Å³ per atom, which is 14 meV per atom lower, and which the energy above the hull doesn't count."]}, "run_times": {"this_property": ["r²SCAN single point with band energies, 23 runs (9 atoms, 324 k-points): from 17 s (bands at 320 k-points) to 32 s (bands at 1,326 k-points) on 16 vCPUs, summing to 9.6 min.", "BoltzTraP2, band interpolation and Boltzmann transport, 3 runs (9 atoms, 4 bands): from 10 s (730 irreducible k-points) to 24 s (2,164 irreducible k-points) on 4 vCPUs (Intel Xeon), summing to 45 s.", "BoltzTraP2, band interpolation and Boltzmann transport, 2 runs (9 atoms, 4 bands): 89 s (6,480 irreducible k-points) and 6.3 min (13,262 irreducible k-points) on 32 vCPUs.", "Together these used 6.7 vCPU-hours."]}}